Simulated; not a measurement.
{"formula": "EuBiW2O9", "space_group": "Pnma", "property": "magnetic ordering temperature, exchange couplings and magnons", "method": {"name": "r²SCAN+U (U = 5.4 eV on Eu) linear response, with a classical Monte Carlo", "program": "The DFT code and UppASD 6.0.2", "known_error": "Our tests had too few crystals with such spins to give its error."}, "notes": ["These values belong to the calculated collinear order, which may well not be the real one, and another order would have others.", "The spins are turned slightly, with all the electrons free to relax, and the energy is mapped on E = −Σ J e·e over pairs of unit vectors, so a positive J favours parallel spins.", "The response is on a k-mesh of 36 points, with 532 empty bands and a smearing of 0.05 eV.", "The Curie–Weiss temperature is much rougher than an ordering temperature, and can have the wrong sign where couplings compete.", "With the same couplings, quantum spins S would have mean-field and Curie–Weiss temperatures (S + 1)/S times as large as these classical ones.", "The model leaves out the spins' dipolar energy, which matters where they order at a few kelvin.", "With a U the couplings and magnons may still be too strong. Classical spins order too low, which can hide that in the temperature.", "The values leave out spin–orbit coupling.", "The remaining notes are on the crystal's structure and ground state.", "r²SCAN puts Eu's filled 4f levels too high, which narrows the gap of a compound of divalent Eu or closes it, and its volume can be 5% too small. It also binds trivalent Eu too weakly, by about 0.6 eV for each Eu atom beyond its usual error, in our test against measurement.", "Beside the open 4f shell of trivalent Ce, Eu or Yb, the gap in r²SCAN usually opens at the 4f levels, and was 4 to 8 times too narrow in our tests on five oxides.", "r²SCAN can choose the wrong magnetic order, or give one to a crystal that really has none."], "caution": "Some of these results are doubtful; see the notes after them.", "structure": {"cell": {"a": 32.385, "b": 5.664, "c": 3.994}, "sites": [["Eu", "4c", 0.1671, 0.25, 0.2326], ["Bi", "4c", 0.0274, 0.25, 0.8008], ["W", "4c", 0.2942, 0.25, 0.2965], ["W", "4c", 0.4217, 0.25, 0.7946], ["O", "4c", 0.2404, 0.25, 0.2243], ["O", "4c", 0.298, 0.25, 0.7424], ["O", "4c", 0.4275, 0.25, 0.2406], ["O", "8d", 0.0284, 0.5225, 0.234], ["O", "8d", 0.1117, 0.5036, 0.2334], ["O", "8d", 0.1784, 0.0243, 0.729]], "relaxed_in": "r²SCAN", "starting_structure": "a measured one from the Crystallography Open Database"}, "values": {"curie_temperature_K": null}, "ground_state": {"method": "r²SCAN", "program": "dft", "energy_above_hull_meV_per_atom": 0, "magnetic_order": "ferromagnetic", "kind_of_order_is_decided_in_this_method": false}, "notes_on_the_results": {"notes": ["None of the figures below is given as a value, since its Eu has the moment of the trivalent ion, whose real orbital moment cancels its spin, so that the real crystal may lack the model's spins on Eu.", "In this calculation it is an insulator. Its spins are Eu 6.00 μB, with what they induce around them.", "The chief couplings in meV, each with the first atom's number of such neighbours: Eu–Eu +0.03 (2 at 3.99 Å), +0.01 (2 at 5.66 Å).", "All of one atom's couplings add up to: Eu +0.10 meV. The model fades them out between 7 and 14 Å, and each sum is of the faded ones, though the chief couplings are given whole. Couplings that aren't listed change these sums markedly.", "In the model this order is stable against every small turn, so no spiral, canting or other order lies lower.", "In a classical Monte Carlo (UppASD) it orders at 0.22 K, against 0.39 K in mean field. In one direction its order has next to no stiffness, since its layers or chains are hardly coupled or since couplings cancel, and a lone layer or chain of such spins never quite orders. So the Monte Carlo's figure is only an estimate: the temperature at which the order spreads across the finite sample that was simulated, or across one of its layers. Whether and where the real crystal orders would depend on its anisotropy and on quantum fluctuations, which are left out. The Curie–Weiss temperature is +0.39 K for these classical spins.", "Magnons, by UppASD's linear spin-wave theory without anisotropy: their band is 0.06 meV wide, and some spins twist almost freely, at least in one direction, so no stiffness is given for the long waves.", "In our tests this response put near neighbours' couplings up to about 4 meV too far in favour of the order that it started from. With couplings as weak as these, that can decide whether the order is stable, and raise its temperature and its magnons' energies and speeds.", "The remaining notes are on the crystal's structure and ground state.", "Its Eu has a moment of about 6 μB, which marks it as trivalent, or nearly so. The real trivalent ion has no moment in its ground state, since its orbital moment, which is left out here, cancels its spin. r²SCAN also puts its one empty majority-spin 4f level at or just above the Fermi level, which closes any real gap or makes it far too narrow.", "The magnetic order is undecided, since the lowest states are too close to rank with confidence.", "The ground state's band edges weren't searched for again with spin–orbit coupling, so its gap with that may be too wide."]}, "run_times": {"this_property": ["r²SCAN+U single point (52 atoms, 35 k-points, spin-polarised, light settings): 87 s on 16 vCPUs (Intel Xeon).", "r²SCAN+U single point with exchange couplings (52 atoms, 36 k-points, spin-polarised): 18 min on 32 vCPUs (Intel Xeon).", "UppASD, classical Heisenberg Monte Carlo temperature scan with the model's ground state and spin waves (4 spins and 124 couplings per cell, supercells of some thousands of spins): 39 s on 16 vCPUs (AMD EPYC).", "Together these used 10 vCPU-hours."]}}